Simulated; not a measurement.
{"formula": "Cu2Pd3O8", "space_group": "C2/m", "property": "magnetic ground state among collinear orders", "method": {"name": "r²SCAN+U (U = 3 eV on Cu)", "program": "dft", "known_error": "It can choose the wrong order, or give one to a crystal that really has none, and on three antiferromagnets of divalent Cu in our tests, r²SCAN with a U made the strongest coupling 1.3 to 1.9 times the measured one. Its competing phases and elements may have used any of our builds. Put on one zero, their energies agreed within 0.13 meV per atom in nine of ten, but about one magnetic run in fifty ended in another state."}, "notes": ["The moments are spins alone, and a site's is that within a sphere whose radius is about 0.4 of its atom's shortest bond.", "In our tests on ten oxides and oxychlorides of divalent Cu, the gap in r²SCAN with a U missed measured ones by 0.4 eV on average, and was from 1.0 too narrow to 0.4 too wide.", "Where Cu is beyond divalent, the gap and the moments can be false: r²SCAN with a U gave both to LaCuO₃, whose films are paramagnetic metals (Wang et al., arXiv:2504.07369, 2025)."], "caution": "Some of these results are doubtful; see the notes after them.", "structure": {"cell": {"a": 9.622, "b": 5.858, "c": 5.206, "beta": 101.08}, "sites": [["Cu", "4i", 0.2867, 0, 0.9365], ["Pd", "2a", 0, 0, 0], ["Pd", "4h", 0, 0.253, 0.5], ["O", "4i", 0.1078, 0, 0.365], ["O", "4i", 0.3921, 0, 0.6221], ["O", "8j", 0.1249, 0.2297, 0.8606]], "relaxed_in": "r²SCAN+U (U = 3 eV on Cu)", "starting_structure": "a calculated one from the Alexandria database"}, "values": {"magnetic_order": "antiferromagnetic", "kind_of_order_is_decided_in_this_method": true, "net_moment_μB_per_formula_unit": 0.0, "site_moments_μB": {"Cu": [0.69, -0.69]}, "list_of_orders": [{"order": "the ground state's order (spins opposed in all of the Cu–Cu pairs at 3.11 Å, all at 4.04 Å and none at 5.20 Å)", "energy_meV_per_magnetic_atom": -35}, {"order": "spins opposed in all of the Cu–Cu pairs at 3.11 Å, none at 4.04 Å and all at 5.20 Å", "energy_meV_per_magnetic_atom": -34}, {"order": "spins opposed in all of the Cu–Cu pairs at 3.11 Å, all at 4.04 Å and all at 5.20 Å", "energy_meV_per_magnetic_atom": -31}, {"order": "spins opposed in all of the Cu–Cu pairs at 3.11 Å, none at 4.04 Å and none at 5.20 Å", "energy_meV_per_magnetic_atom": -31}, {"order": "parallel spins", "energy_meV_per_magnetic_atom": 0}]}, "ground_state": {"method": "r²SCAN+U", "program": "dft", "energy_above_hull_meV_per_atom": 34}, "notes_on_the_results": {"notes": ["By their coarse meshes of k-points, the list's energies can be several meV off.", "Spins are opposed in all of the Cu–Cu pairs at 3.11 Å and in all at 4.03 Å. The spins form alternating (110) layers, 2.1 to 2.9 Å apart.", "This is the lowest state found from 13 collinear starts. The list's distances and energies, per Cu, are from rougher runs with fewer k-points, on the structure relaxed from parallel spins. With the two compared states relaxed and with the full k-points, this state lies 37 meV per Cu below parallel spins. The list leaves out further states, from −21 up.", "The electrons with a U may settle in several states, and this is the lowest that a search found in this cell."]}}